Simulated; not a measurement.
{"formula": "C14H26N4O8S", "space_group": "P1", "property": "spin–orbit splittings at the band edges", "method": {"name": "r²SCAN with spin–orbit coupling", "program": "dft", "known_error": "In our tests on 11 semiconductors with no atom heavier than tellurium, r²SCAN's split-off energies were typically 5% under the measured ones (in Carrier and Wei, arXiv:cond-mat/0403409), while its gaps are usually too narrow, and its spin splittings have had only one test against measurement (Sakano et al., arXiv:1205.3005)."}, "notes": ["The bands, and so the gap, were made self-consistent with spin–orbit coupling, with no atom moved.", "Coordinates of k are in the reciprocal axes of the conventional cell.", "The remaining notes are on the crystal's structure and ground state.", "In a crystal of molecules, the gap in r²SCAN+rVV10 was typically 35 to 45% narrower than by G₀W₀ in our tests."], "caution": "The crystal's structure or ground state is in some doubt; see the notes after the results.", "values": {"r²SCAN_gap_without_the_coupling_eV": 5.01, "r²SCAN_gap_with_the_coupling_eV": 5.01, "valence_top_at": "zone-boundary point k = (0.5, −0.5, 0)", "conduction_bottom_at": "near k = (0.08, 0.33, −0.54)", "valence_spin_splitting_meV": 0, "valence_spin_splitting_coefficient_α_eV_Å": "under 0.05", "conduction_spin_splitting_meV": 0}, "structure": {"cell": {"a": 4.972, "b": 9.455, "c": 11.029, "alpha": 115.29, "beta": 92.39, "gamma": 97.24}, "sites": [["C", "1a", 0, 0, 0], ["C", "1a", -0.0601, 0.2407, -0.0216], ["C", "1a", 0.1417, 0.2429, 0.6252], ["C", "1a", 0.1053, 0.3651, 0.1084], ["C", "1a", 0.3865, 0.6137, 0.2019], ["C", "1a", 0.5761, 0.2113, 0.3204], ["C", "1a", 0.6834, 0.9197, 0.6487], ["C", "1a", 0.7568, 0.6382, 0.5205], ["C", "1a", 0.7518, 0.7726, 0.6607], ["C", "1a", 0.7164, 0.0961, 0.461], ["C", "1a", 0.8648, 0.1405, 0.5992], ["C", "1a", 0.7029, 0.3068, 0.9411], ["C", "1a", 0.8659, 0.8709, 0.0366], ["C", "1a", 1.0213, 0.8871, 0.1647], ["H", "1a", 0.0519, 0.6808, 0.9005], ["H", "1a", 0.121, 0.3498, 0.614], ["H", "1a", 0.2297, 0.8671, 0.1464], ["H", "1a", 0.2323, 0.278, 0.7276], ["H", "1a", 0.079, 0.2098, 0.8999], ["H", "1a", 0.2747, 0.6726, 0.2878], ["H", "1a", 0.2789, 0.1777, 0.5549], ["H", "1a", 0.4359, 0.818, 0.7861], ["H", "1a", 0.5521, 0.0929, 0.2379], ["H", "1a", 0.471, 0.6967, 0.1644], ["H", "1a", 0.3774, 0.2403, 0.3518], ["H", "1a", 0.5556, 0.606, 0.464], ["H", "1a", 0.5469, 0.5629, 0.2322], ["H", "1a", 0.6526, 0.8839, 0.0519], ["H", "1a", 0.6791, 0.2985, 0.2914], ["H", "1a", 0.73, 0.2094, 0.6696], ["H", "1a", 0.5769, 0.3466, 1.0241], ["H", "1a", 0.638, 0.0826, 1.0081], ["H", "1a", 0.8109, 0.5347, 0.5295], ["H", "1a", 0.5771, 0.2146, 0.8526], ["H", "1a", 0.9069, 0.6753, 0.4661], ["H", "1a", 0.924, 0.8011, 0.1971], ["H", "1a", 0.9549, 0.8035, 0.7171], ["H", "1a", 1.0292, 1.006, 0.2455], ["H", "1a", 0.777, 0.407, 0.9208], ["H", "1a", 1.0791, 0.9697, 0.6181], ["O", "1a", 0.1407, 0.3522, 0.2121], ["O", "1a", 0.2068, 0.4917, 0.091], ["O", "1a", 0.2421, 0.0086, 0.9778], ["O", "1a", 0.374, 0.618, 0.8836], ["O", "1a", 0.4536, 0.9568, 0.664], ["O", "1a", 0.7461, 0.2214, 0.4336], ["O", "1a", 0.6957, 0.4831, 0.72], ["O", "1a", 0.5808, 0.969, 0.3894], ["N", "1a", 0.5431, 0.7296, 0.7343], ["N", "1a", 0.8906, 0.0015, 0.6202], ["N", "1a", 0.8676, 0.7142, 0.9283], ["N", "1a", 0.8383, 0.1004, -0.0056], ["S", "1a", 0.6107, 0.6251, 0.8141]], "relaxed_in": "r²SCAN+rVV10", "starting_structure": "a measured one from the Crystallography Open Database"}, "ground_state": {"method": "r²SCAN+rVV10", "program": "dft", "energy_above_hull_meV_per_atom": 183, "magnetic_order": "none"}, "notes_on_the_results": {"notes": ["Without the coupling, neither edge is a threefold level that lies clear of the other bands, so no split-off energy is given.", "Spins at the valence edge: the band's two branches lie within 1 meV of each other. Near the zone-boundary point k = (0.5, −0.5, 0) they have no splitting that is linear in k, or one with a coefficient under 0.05 eV Å.", "Spins at the conduction edge: the band's two branches lie within 1 meV of each other. The edge lies 0.160 Å⁻¹ from the zone-boundary point k = (0, 0.5, −0.5), where time reversal makes them meet, and 3.7 meV lower than the band there. That is more than the splitting, so the edge has been moved by something else, and no linear coefficient describes it.", "The remaining notes are on the crystal's structure and ground state.", "The crystal's relaxation moved far from the starting structure.", "Its volume ends 12% smaller and its cell's c ends 11% shorter than in the measured structure from which it began. The calculation leaves out thermal and zero-point expansion."]}, "run_times": {"this_property": ["r²SCAN single point, 2 runs (53 atoms): 22 s (24 k-points) and 37 s (96 k-points) on 16 vCPUs (Intel Xeon).", "r²SCAN single point with band energies, 3 runs (53 atoms, 24 k-points): from 22 s (bands at 15 k-points) to 64 s (bands at 115 k-points) on 16 vCPUs (Intel Xeon), summing to 2.3 min.", "r²SCAN+SOC single point with band energies (53 atoms, 24 k-points, with a search for the band edges over many further k-points): 3.1 min on 16 vCPUs (Intel Xeon).", "Together these used 1.7 vCPU-hours."]}}